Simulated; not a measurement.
{"material": "amorphous Ta₀.₆Hf₀.₄O₂.₃ on GaN", "family": "amorphous insulators on GaN and silicon carbide", "design": {"channel": "GaN", "host": "Ta", "guest": "Hf", "share": 0.4, "nitrogen": 0}, "what": "one cell of amorphous Ta₀.₆Hf₀.₄O₂.₃", "formula": "Hf12Ta18O69", "method": "Quenched from the melt with the learned potential PET-MAD, which also gave the vibrations, and relaxed with its cell in r²SCAN (our DFT code). The gap with vibrations is from one snapshot, so its difference from the gap at rest is noisy. A gap is at Γ. It passes over one filled level for every 20 anions, and up to as many empty ones that are spread over fewer than ten atoms. The optical permittivity is from r²SCAN in VASP.", "check_against_measurements": {"summary": "Barriers for holes were compared with 18 photoemission values from three groups, mostly of simple oxides on GaN. A change of insulator within one group's values was 0.63 eV off, against 1.03 eV for predicting no change, but among the metal oxides alone it was hardly better than predicting no change. Barriers for electrons failed the same check (1.6 eV off, no better than no change), and oxynitrides, the interface's own dipole and the other properties are unchecked.", "properties": {"barrier for holes": {"bar": "missed, with an error in a change of 0.63 eV, where 0.5 was allowed and predicting no change gives 1.03", "least_change_taken_as_resolved": "0.65 eV"}}, "failed": {"barrier for electrons": "an error in a change of 1.63 eV, against a bar of 0.50 and 1.60 for predicting no change"}}, "known_limit": "Against 12 measured cases on GaN and SiC, ten of this method's conduction edges were within about 0.8 eV, as often high as low. MgO's was about 3 eV too low, and that of an oxide of Al and Ti 1.5 eV too high. So a change in the barrier for electrons between insulators was no better than predicting none.", "caveats": ["By our own rule, a cell is partly crystallised if its cations' strongest Bragg peak is over half a perfect crystal's. Glassy ones have 0.15 to 0.4 of it, and some lie between.", "The hybrid's gaps of these glasses can miss those of real films by about 2 eV either way. Silica's is 9.9 eV against a measured 8.9 (Afanas'ev and Stesmans, 2000), and MgO's barriers on GaN are 2.3 eV for holes and 0.1 for electrons, against a measured 1.2 and 2.8 (Supardan and colleagues, 2019)."], "quench_ps": 13.8, "partly_crystallised": false, "density_g_cm3": 7.54, "optical_permittivity_zz": 4.022, "gap_ev": {"r2scan": 3.964, "hse06": 5.011, "dielectric_dependent_pbe0": 5.767, "dielectric_dependent_pbe0_with_vibrations": 5.575}, "cations": {"Hf": {"anions_around": 6.0, "median_bond_angstrom": 2.105}, "Ta": {"anions_around": 5.778, "median_bond_angstrom": 1.976}}, "largest_force_left_ev_angstrom": 0.039, "structure_from_learned_potential": {"lattice_angstrom": [[11.305, 0.0, 0.0], [0.0, 11.305, 0.0], [0.0, 0.0, 11.305]], "sites_fractional": [["O", 0.0083, 0.5497, 0.6259], ["O", 0.4676, 0.393, 0.1887], ["O", 0.9019, 0.9089, 0.5715], ["Hf", 0.3791, 0.507, 0.2868], ["Hf", 0.6664, 0.6369, 0.3532], ["O", 0.1342, 0.5686, 0.0248], ["Ta", 0.0373, 0.4173, 0.2615], ["Hf", 0.6284, 0.1147, 0.3398], ["O", 0.5253, 0.1632, 0.1938], ["O", 0.2764, 0.2185, 0.1612], ["Ta", 0.8923, 0.0083, 0.9634], ["O", 0.9914, 0.7539, 0.7476], ["O", 0.7198, 0.7684, 0.9543], ["Hf", 0.888, 0.5021, 0.5033], ["O", 0.5224, 0.3, 0.9412], ["O", 0.2232, 0.1975, 0.4207], ["O", 0.3308, 0.6546, 0.1864], ["O", 0.2569, 0.5795, 0.5796], ["O", 0.5627, 0.0648, 0.8173], ["O", 0.6613, 0.2833, 0.7384], ["Ta", 0.1014, 0.2465, 0.5395], ["Ta", 0.2055, 0.0911, 0.8037], ["O", 0.6147, 0.2478, 0.4467], ["O", 0.8645, 0.1373, 0.8655], ["O", 0.018, 0.2429, 0.2548], ["O", 0.832, 0.6664, 0.4712], ["O", 0.948, 0.9186, 0.3304], ["O", 0.7994, 0.749, 0.2535], ["Ta", 0.471, 0.0095, 0.1255], ["O", 0.5252, 0.5177, 0.6092], ["Ta", 0.5111, 0.218, 0.798], ["O", 0.0139, 0.3599, 0.4442], ["Hf", 0.6029, 0.8843, 0.8562], ["O", 0.5142, 0.7452, 0.8085], ["Hf", 0.6326, 0.3705, 0.5654], ["Ta", 0.1197, 0.1843, 0.1125], ["Ta", 0.355, 0.4333, 0.5991], ["O", 0.7992, 0.1245, 0.2953], ["O", 0.8633, 0.3655, 0.8791], ["Ta", 0.7627, 0.9725, 0.6228], ["O", 0.9937, 0.2543, 0.6735], ["O", 0.7357, 0.6798, 0.7183], ["Ta", 0.2738, 0.0542, 0.3532], ["Ta", 0.841, 0.7317, 0.8326], ["Hf", 0.0782, 0.941, 0.5808], ["Ta", 0.126, 0.6641, 0.6325], ["O", 0.0837, 0.3412, 0.0786], ["O", 0.7836, 0.914, 0.794], ["O", 0.7934, 0.1264, 0.6457], ["O", 0.9687, 0.0762, 0.0987], ["O", 0.6219, 0.758, 0.4727], ["O", 0.5, 0.5868, 0.3719], ["O", 0.8077, 0.3852, 0.6195], ["O", 0.7561, 0.9763, 0.0378], ["O", 0.1324, 0.0582, 0.2439], ["O", 0.6742, 0.998, 0.4751], ["Ta", 0.1869, 0.6926, 0.1222], ["Hf", 0.5564, 0.6904, 0.6498], ["O", 0.3396, 0.9661, 0.2103], ["O", 0.4402, 0.0386, 0.4098], ["Ta", 0.2359, 0.4984, 0.8875], ["O", 0.1848, 0.8302, 0.6762], ["O", 0.715, 0.4769, 0.4339], ["O", 0.1356, 0.1457, 0.9472], ["O", 0.2083, 0.9469, 0.4503], ["O", 0.2145, 0.3401, 0.6165], ["O", 0.3634, 0.4112, 0.438], ["O", 0.4218, 0.7827, 0.579], ["O", 0.2656, 0.9485, 0.8482], ["O", 0.9777, 0.5519, 0.3515], ["O", 0.1061, 0.4159, 0.8498], ["O", 0.0089, 0.1028, 0.4666], ["O", 0.6038, 0.8966, 0.6597], ["O", 0.9243, 0.4707, 0.149], ["O", 0.3167, 0.3995, 0.0011], ["O", 0.4114, 0.1144, 0.0115], ["O", 0.1939, 0.8074, 0.0037], ["Hf", 0.9727, 0.4584, 0.9789], ["Ta", 0.4163, 0.2836, 0.077], ["O", 0.17, 0.0998, 0.6341], ["O", 0.0776, 0.7335, 0.2313], ["O", 0.3403, 0.1872, 0.7936], ["O", 0.3495, 0.4784, 0.7727], ["Ta", 0.843, 0.2658, 0.7493], ["O", 0.6006, 0.948, 0.2344], ["Ta", 0.9576, 0.0771, 0.3064], ["Hf", 0.5159, 0.8965, 0.4961], ["O", 0.0686, 0.7591, 0.5017], ["Hf", 0.6824, 0.813, 0.1321], ["O", 0.1896, 0.4731, 0.2586], ["O", 0.9696, 0.8546, 0.9435], ["O", 0.8983, 0.6057, 0.9194], ["O", 0.0553, 0.982, 0.7775], ["Hf", 0.9474, 0.7403, 0.3566], ["O", 0.4669, 0.3014, 0.6428], ["O", 0.6005, 0.6778, 0.1889], ["O", 0.1832, 0.6577, 0.8127], ["Ta", 0.1244, 0.8315, 0.8464], ["O", 0.5278, 0.8892, 0.0219]]}, "structure_after_r2scan": {"lattice_angstrom": [[11.202, 0.091, -0.347], [0.091, 11.523, 0.237], [-0.347, 0.237, 11.111]], "sites_fractional": [["O", 0.0231, 0.5566, 0.6327], ["O", 0.4799, 0.3641, 0.2051], ["O", 0.9075, 0.9159, 0.5885], ["Hf", 0.3942, 0.4945, 0.2797], ["Hf", 0.6829, 0.6311, 0.348], ["O", 0.1244, 0.567, 0.0151], ["Ta", 0.0377, 0.4186, 0.2627], ["Hf", 0.6299, 0.1377, 0.3446], ["O", 0.5387, 0.1451, 0.1766], ["O", 0.2833, 0.2124, 0.1852], ["Ta", 0.8893, 0.0005, 0.9648], ["O", 0.9909, 0.7388, 0.7703], ["O", 0.7017, 0.7686, 0.946], ["Hf", 0.9033, 0.4971, 0.5089], ["O", 0.516, 0.286, 0.9411], ["O", 0.2249, 0.1983, 0.4368], ["O", 0.3465, 0.6442, 0.1802], ["O", 0.2639, 0.5947, 0.5919], ["O", 0.5572, 0.0667, 0.803], ["O", 0.6599, 0.287, 0.7374], ["Ta", 0.1022, 0.2404, 0.5508], ["Ta", 0.2073, 0.0867, 0.8197], ["O", 0.6217, 0.2648, 0.4471], ["O", 0.8385, 0.1307, 0.8714], ["O", 0.0136, 0.2441, 0.2543], ["O", 0.8474, 0.6607, 0.4682], ["O", 0.9704, 0.9234, 0.3522], ["O", 0.8042, 0.7605, 0.2493], ["Ta", 0.4618, 0.0008, 0.1223], ["O", 0.5195, 0.525, 0.6109], ["Ta", 0.5067, 0.2196, 0.7884], ["O", 0.0133, 0.3568, 0.4458], ["Hf", 0.5887, 0.886, 0.8357], ["O", 0.4938, 0.7584, 0.7805], ["Hf", 0.633, 0.3866, 0.5653], ["Ta", 0.1221, 0.1904, 0.1161], ["Ta", 0.3488, 0.4433, 0.6018], ["O", 0.7958, 0.1276, 0.2821], ["O", 0.8748, 0.3464, 0.8872], ["Ta", 0.7625, 0.977, 0.6223], ["O", 0.9913, 0.2499, 0.6789], ["O", 0.7252, 0.6961, 0.7116], ["Ta", 0.2841, 0.074, 0.3508], ["Ta", 0.8315, 0.7297, 0.8391], ["Hf", 0.078, 0.941, 0.5397], ["Ta", 0.1318, 0.6747, 0.647], ["O", 0.0914, 0.3495, 0.0902], ["O", 0.7759, 0.9188, 0.7965], ["O", 0.7868, 0.1302, 0.64], ["O", 0.9726, 0.0797, 0.0965], ["O", 0.6338, 0.7496, 0.4595], ["O", 0.5226, 0.56, 0.3687], ["O", 0.8092, 0.3966, 0.6331], ["O", 0.7657, 0.9615, 0.0555], ["O", 0.1338, 0.0645, 0.2482], ["O", 0.6863, 0.0028, 0.457], ["Ta", 0.1866, 0.6654, 0.1365], ["Hf", 0.5454, 0.7017, 0.6273], ["O", 0.3375, 0.9649, 0.2155], ["O", 0.4581, 0.0654, 0.3958], ["Ta", 0.2365, 0.4969, 0.8893], ["O", 0.1518, 0.8473, 0.6894], ["O", 0.7322, 0.4741, 0.433], ["O", 0.1496, 0.1691, 0.9533], ["O", 0.2325, 0.9607, 0.4512], ["O", 0.2114, 0.3445, 0.6173], ["O", 0.3436, 0.4285, 0.4355], ["O", 0.4249, 0.7936, 0.522], ["O", 0.2641, 0.9422, 0.862], ["O", 0.9826, 0.5509, 0.3494], ["O", 0.1038, 0.42, 0.8474], ["O", 0.0075, 0.1104, 0.46], ["O", 0.6022, 0.9002, 0.6331], ["O", 0.9188, 0.4663, 0.1473], ["O", 0.3195, 0.4, 0.0184], ["O", 0.3844, 0.1135, 0.0145], ["O", 0.1842, 0.7893, 0.017], ["Hf", 0.9728, 0.4569, 0.975], ["Ta", 0.4194, 0.273, 0.0799], ["O", 0.1483, 0.0849, 0.6506], ["O", 0.0887, 0.732, 0.2398], ["O", 0.3378, 0.1802, 0.7826], ["O", 0.3492, 0.458, 0.7819], ["Ta", 0.8407, 0.26, 0.7515], ["O", 0.5788, 0.9145, 0.246], ["Ta", 0.9553, 0.0813, 0.2956], ["Hf", 0.5328, 0.8948, 0.4404], ["O", 0.078, 0.7636, 0.4996], ["Hf", 0.6726, 0.8082, 0.1233], ["O", 0.1838, 0.4977, 0.2436], ["O", 0.9484, 0.8347, 0.9548], ["O", 0.8676, 0.5902, 0.919], ["O", 0.0456, 0.9952, 0.8533], ["Hf", 0.9558, 0.7398, 0.3519], ["O", 0.4636, 0.3086, 0.6322], ["O", 0.6138, 0.6611, 0.1776], ["O", 0.2054, 0.6559, 0.8165], ["Ta", 0.107, 0.8367, 0.8651], ["O", 0.5224, 0.8977, 0.009]]}, "run_times": ["r²SCAN and HSE06 on the channel's crystal in our DFT code (4 atoms): 11 s on 16 vCPUs (Intel Xeon).", "melt, quench and vibrations of the glass with PET-MAD, 6 runs (99 atoms): 2,014 to 2,420 s each on 4 vCPUs (AMD EPYC).", "r²SCAN relaxation of the glass in our DFT code, 6 runs (99 atoms): 110 to 450 s each on 16 vCPUs (AMD EPYC, Intel Xeon).", "levels of the glass in our DFT code, once with HSE06 and twice with dielectric-dependent PBE0, 6 runs (99 atoms): 310 to 580 s each on 16 vCPUs (AMD EPYC, Intel Xeon).", "melt and quench of the insulator on the channel with PET-MAD, 10 runs (276 atoms): 1,112 to 1,823 s each on 16 vCPUs (AMD EPYC, Intel Xeon).", "r²SCAN relaxation of the stack in our DFT code, 10 runs (366 atoms): 374 to 1,353 s each on 16 vCPUs (AMD EPYC, Intel Xeon)."]}